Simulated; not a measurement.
{"formula": "Ca2Pd4P3", "space_group": "I-4m2", "property": "electric field gradients and quadrupole couplings", "method": {"name": "r²SCAN", "program": "dft", "known_error": "In our tests on 74 crystals, 83 quadrupole couplings of various elements lay typically 10% from the measured ones, and within 25% four times in five, though small ones can be far off."}, "notes": ["The gradients are for atoms at rest. Vzz is the tensor's principal value of largest size. A coupling is the size of eQVzz/h, for the isotope's tabulated quadrupole moment Q (Stone, IAEA, INDC(NDS)-0833, 2021). A site's number counts its element's sites in the structure's order."], "caution": "Some of these results are doubtful; see the notes after them.", "values": {"sites": {"Ca": {"Vzz_1e21_V_per_m2": 0.81, "asymmetry": 0.66, "Vzz_axis": "at right angles to c", "isotope": "43Ca", "quadrupole_coupling_size_MHz": 0.8, "highest_NQR_line_MHz": 0.164}, "Pd1": {"Vzz_1e21_V_per_m2": null}, "Pd2": {"Vzz_1e21_V_per_m2": null}, "P1": {"Vzz_1e21_V_per_m2": 2.27, "asymmetry": 0.0}, "P2": {"Vzz_1e21_V_per_m2": 1.74, "asymmetry": 0.14}}}, "structure": {"cell": {"a": 4.125, "c": 18.949}, "sites": [["Ca", "4e", 0, 0, 0.1282], ["Pd", "4e", 0, 0, 0.303], ["Pd", "4f", 0, 0.5, 0.4993], ["P", "2c", 0, 0.5, 0.25], ["P", "4e", 0, 0, 0.4263]], "relaxed_in": "r²SCAN", "starting_structure": "a calculated one, made by putting other elements into a structure from the Materials Project or the Crystallography Open Database and relaxing it with the learned potential PET-OMat"}, "ground_state": {"method": "r²SCAN", "program": "dft", "energy_above_hull_meV_per_atom": 0, "magnetic_order": "none"}, "notes_on_the_results": {"notes": ["In 10²¹ V/m², Vzz comes out as +10.2 (asymmetry 0.43) at Pd1 and +5.37 (asymmetry 0.14) at Pd2. That isn't given as a value, since it's what is left of large parts that cancel, on which our codes have disagreed.", "At P1 and P2, a coarser mesh of k-points may change the gradient by up to a quarter, or by 0.04 × 10²¹ V/m² where it is small."]}, "run_times": {"this_property": ["r²SCAN single point with electric field gradients (9 atoms, 2,352 k-points): 18 s on 16 vCPUs (AMD EPYC).", "r²SCAN single point with electric field gradients (9 atoms, 1,152 k-points): 37 s on 4 vCPUs (AMD EPYC).", "Together these used 7.3 vCPU-minutes."]}}